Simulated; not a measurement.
{"formula": "Ba2Ir", "space_group": "C2/m", "property": "Mössbauer parameters", "of": {"nucleus": "193Ir"}, "method": {"name": "r²SCAN+rVV10", "program": "our DFT code", "known_error": "In our tests its isomer shifts missed 7 measured ones by 0.12 mm/s on average, of a range of 2.5, but none was in an alloy."}, "notes": ["The parameters are for atoms at rest. They are calculated with harder PAW data than usual. Velocities are for the γ ray of 73 keV. The splitting has the sign of eQVzz, for the ground level's tabulated quadrupole moment Q of +751 mb (Stone, IAEA, INDC(NDS)-0833, 2021).", "The isomer shift is against Ir metal, from the density at the nucleus by a straight line that is fitted to the measured shifts of 7 sites. So few sites make the known error itself unsure, and five of them are complex ions, which we calculated in salts of our own choice. We have compared this nucleus's splitting with measurement in only one oxide, where they agreed.", "Spin–orbit coupling is left out, which can move the gradients at and beside Ir. In our tests it moved some heavy elements' by next to nothing, and Bi's in Bi₂Se₃ by over half.", "In our repeats, our DFT code's and VASP's largest splittings of this nucleus differed by over a quarter in 8 of 34 crystals."], "caution": "The crystal's structure or ground state is in some doubt; see the notes after the results.", "structure": {"cell": {"a": 14.595, "b": 4.327, "c": 9.63, "beta": 128.32}, "sites": [["Ba", "4i", 0.0537, 0, 0.2503], ["Ba", "4i", 0.2879, 0, 0.1987], ["Ir", "4i", 0.4067, 0, 0.9861]], "relaxed_in": "r²SCAN+rVV10", "starting_structure": "a calculated one from the Alexandria database"}, "values": {"sites": {"Ir": {"isomer_shift_mm_per_s": 2.46}}}, "ground_state": {"method": "r²SCAN+rVV10", "program": "our DFT code", "energy_above_hull_meV_per_atom": 84, "magnetic_order": "none"}, "notes_on_the_results": {"notes": ["By Löwdin's projections, Ir's d orbitals hold 8.22 electrons, and dxy + dx²−y² − (dxz + dyz)/2 − dz² is +0.15, with z along the axis of Vzz. These counts move charge from anions to cations, so they compare only between sites with like neighbours, and to about 0.03 electron. A positive imbalance makes Vzz more positive, but uneven p orbitals, which aren't counted, often outweigh it.", "The remaining notes are on the crystal's structure and ground state.", "No moments are counted, by the atomic spheres and the net moment, but the run that gives the ground state's energy is spin-polarised, which the real crystal may not be. Its spin density's absolute value adds up to 0.13 μB per atom. Other results here may be for a state without spin."]}, "run_times": {"this_property": ["Our DFT code, r²SCAN+rVV10 single point with electric field gradients, 2 runs (6 atoms, 800 eV cutoff): 73 s (882 k-points) and 88 s (1,728 k-points) on 16 vCPUs (AMD EPYC).", "Our DFT code, r²SCAN+rVV10 single point (6 atoms, 375 k-points, spin-polarised): 53 s on 16 vCPUs (AMD EPYC).", "Together these used 57 vCPU-minutes."]}}